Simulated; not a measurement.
{"formula": "RbCuZrSe2S", "space_group": "Cmcm", "property": "relaxed structure and formation energy", "method": {"name": "r²SCAN", "program": "dft", "known_error": "On compounds other than oxides and halides in our tests, it missed measured formation enthalpies by 0.06 eV per atom and volumes by 1.6% on average. Its competing phases and elements may have used any of our builds. Put on one zero, their energies agreed within 0.13 meV per atom in nine of ten, but about one magnetic run in fifty ended in another state."}, "notes": ["A learned potential took the relaxation's first steps, and DFT finished it. No distortion of lower symmetry was looked for, except any that an order of spins or orbitals brings, so the crystal may be unstable against one.", "The hull is built from a list of measured and predicted phases of these elements, in the same method. Most of those were relaxed by a learned potential and then loosely by DFT, which in a few left the potential's cell as it was.", "In our tests the cohesive energies of 22 transition metals missed by 0.4 eV per atom on average, and a compound carries its elements' errors in proportion.", "Our list of phases has no other structure of this formula, so none was compared.", "r²SCAN puts Cu's and Ag's filled d levels too high, so such a compound's gap is typically 0.6 to 1.1 eV too narrow, and can close."], "caution": "Some of these results are doubtful; see the notes after them.", "values": {"formation_energy_eV_per_atom": -1.389, "energy_above_hull_meV_per_atom": 0, "cohesive_energy_eV_per_atom": 4.45, "band_gap_eV": 0.63, "gap_is_direct": true, "least_direct_gap_eV": 0.63, "density_g_per_cm3": 4.9, "volume_Å3_per_atom": 24.29, "magnetic_order": "none", "dimensions_of_bonding": 3, "is_polar": false, "nearest_neighbours_Å": {"Cu–S": 2.33, "Cu–Se": 2.41, "Zr–S": 2.62, "Rb–S": 3.38}, "neighbours": {"Rb": "2 S at 3.38 Å and 6 Se (2 at 3.46 and 4 at 3.51 Å)", "Cu": "2 S at 2.33 Å, 2 Se at 2.41 Å and 4 Zr at 3.20 Å [CuS₂Se₂ tetrahedron]", "Zr": "2 S at 2.62 Å, 4 Se at 2.71 Å and 4 Cu at 3.20 Å [ZrS₂Se₄ octahedron]", "Se": "1 Cu at 2.41 Å, 2 Zr at 2.71 Å and 3 Rb (1 at 3.46 and 2 at 3.51 Å)", "S": "2 Cu at 2.33 Å (112° apart), 2 Zr at 2.62 Å and 2 Rb at 3.38 Å"}, "shortest_distances_of_other_pairs_Å": {"Rb–Rb": 3.87, "Cu–Cu": 3.87, "Zr–Zr": 3.87, "Rb–Cu": 3.99}, "lowest_mixture_of_other_formulas": [{"formula": "RbCuZrSe3", "space_group": "Cmcm", "share_of_atoms": 0.667, "formation_energy_eV_per_atom": -1.329, "structure_is_from": "Alexandria"}, {"formula": "RbCuZrS3", "space_group": "Cmcm", "share_of_atoms": 0.333, "formation_energy_eV_per_atom": -1.494, "structure_is_from": "Alexandria"}], "energy_above_that_mixture_meV_per_atom": -5}, "structure": {"cell": {"a": 3.869, "b": 15.095, "c": 9.983}, "sites": [["Rb", "4c", 0, 0.2635, 0.25], ["Cu", "4c", 0, 0.5325, 0.25], ["Zr", "4a", 0, 0, 0], ["Se", "8f", 0, 0.3783, 0.5502], ["S", "4c", 0, 0.9468, 0.25]], "relaxed_in": "r²SCAN", "before_relaxation": {"source": "a calculated one from the Open Quantum Materials Database", "space_group": "Cmcm", "cell": {"a": 3.877, "b": 15.31, "c": 9.997}, "sites": [["Rb", "4c", 0, 0.2626, 0.25], ["Cu", "4c", 0, 0.5305, 0.25], ["Zr", "4a", 0, 0, 0], ["Se", "8f", 0, 0.379, 0.5506], ["S", "4c", 0, 0.9452, 0.25]]}}, "notes_on_the_results": {"notes": ["With a gap as narrow as this crystal's, r²SCAN can put the wrong valley lowest, as it does in Ge.", "Through its 2 Se and 2 S, Cu shares edges with 4 Zr, and corners with 2 Cu (Cu–S–Cu 112°). Through its 4 Se and 2 S, Zr shares edges with 4 Cu and 2 Zr, and corners with 2 Zr (Zr–S–Zr 144°). That count leaves out Rb.", "The formation energy is relative to bcc Rb, fcc Cu, ω-Zr (lower in r²SCAN than its usual form), trigonal Se and orthorhombic S₈.", "No moments survive from a start with parallel spins.", "The band gap is direct, at Γ."]}, "run_times": {"relaxation_and_ground_state": ["The learned potential PET-MAD, first guess at the structure, which DFT may not use (12 atoms): 10 s on 4 vCPUs (Intel Xeon).", "r²SCAN single point, 3 runs (12 atoms): from 23 s (48 k-points, spin-polarised) to 27 s (160 k-points) on 4 vCPUs (Intel Xeon), summing to 74 s.", "r²SCAN relaxation (12 atoms, 81 k-points, 5 steps): 7 s on 16 vCPUs (Intel Xeon).", "r²SCAN single point with band energies (12 atoms, 80 k-points, bands at 99 k-points): 13 s on 16 vCPUs (Intel Xeon).", "r²SCAN single point with band energies (12 atoms, 80 k-points, bands at 8 k-points): 21 s on 4 vCPUs (Intel Xeon).", "Together these used 12 vCPU-minutes."]}}